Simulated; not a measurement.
{"series": "Exchange of NC4H8 in SiMe3(NC4H8) with a co-reactant, in the gas", "what_changes": "the co-reactant", "about": "These values are gathered from the members' own records, and the series may have further members that aren't given here. A pair of members is compared in the methods that have both. The methods disagree on it if two put it in opposite orders, each by more than any stated margin, and it's otherwise too close to tell if one is within that margin. Signs are counted likewise. A percentage is null where the mean size is within the margin. Agreement between methods doesn't show that they're right.", "quantities": [{"quantity": "the reaction's enthalpy at 298 K, in kJ/mol", "methods_and_checks": ["Single points, in Gaussian bases, on PBE0-D3(BJ) structures, with shared vibrational and spin–orbit terms. CCSD(T) is in a triple-zeta basis, with MP2's correction to quadruple zeta. A member may never have been made. The check that follows covers only the members that are marked as within it. On 30 measured exchange enthalpies (nearly all the mean, per ligand, of replacing all of a centre's halides, methyls or hydrides with HF or water), ωB97M-V is off by a mean of 5 kJ/mol (11%), and passes the marks that were set beforehand."], "members": [{"member": "HF, which leaves F on the centre and gives H–NC4H8", "ωB97M-V": -88.4, "PBE0-D3(BJ)": -83.3, "r²SCAN-D4": -93.8, "ωB97M(2)": -86.7, "CCSD(T)": -85.9}, {"member": "NH3, which leaves NH2 on the centre and gives H–NC4H8", "ωB97M-V": 7.9, "PBE0-D3(BJ)": 8.2, "r²SCAN-D4": 6.8, "ωB97M(2)": 8.7, "CCSD(T)": 9.0}, {"member": "H2O, which leaves OH on the centre and gives H–NC4H8", "ωB97M-V": -37.9, "PBE0-D3(BJ)": -34.9, "r²SCAN-D4": -41.7, "ωB97M(2)": -37.2, "CCSD(T)": -36.7}], "agreement": {"margin": 4.0, "all methods": {"on_each_member's_sign": {"agree": 3, "disagree": 0}, "on_each_pair's_order": {"agree": 3, "disagree": 0}}, "PBE0-D3(BJ) against ωB97M-V": {"on_each_member's_sign": {"agree": 3, "disagree": 0}, "on_each_pair's_order": {"agree": 3, "disagree": 0}, "mean_difference": 2.8, "mean_absolute_difference_as_percent_of_the_mean_size": 6.3, "mean_absolute_difference_in_changes_between_members_as_percent_of_their_mean_size": 5.0}, "r²SCAN-D4 against ωB97M-V": {"on_each_member's_sign": {"agree": 3, "disagree": 0}, "on_each_pair's_order": {"agree": 3, "disagree": 0}, "mean_difference": -3.43, "mean_absolute_difference_as_percent_of_the_mean_size": 7.7, "mean_absolute_difference_in_changes_between_members_as_percent_of_their_mean_size": 4.5}, "ωB97M(2) against ωB97M-V": {"on_each_member's_sign": {"agree": 3, "disagree": 0}, "on_each_pair's_order": {"agree": 3, "disagree": 0}, "mean_difference": 1.07, "mean_absolute_difference_as_percent_of_the_mean_size": 2.4, "mean_absolute_difference_in_changes_between_members_as_percent_of_their_mean_size": 1.0}, "CCSD(T) against ωB97M-V": {"on_each_member's_sign": {"agree": 3, "disagree": 0}, "on_each_pair's_order": {"agree": 3, "disagree": 0}, "mean_difference": 1.6, "mean_absolute_difference_as_percent_of_the_mean_size": 3.6, "mean_absolute_difference_in_changes_between_members_as_percent_of_their_mean_size": 1.5}}}, {"quantity": "the saddle point's enthalpy over the separate reactants at 298 K, in kJ/mol", "methods_and_checks": ["Single points, in Gaussian bases, on PBE0-D3(BJ) structures, with shared vibrational and spin–orbit terms. CCSD(T) is in a triple-zeta basis, with MP2's correction to quadruple zeta. A member may never have been made. The check that follows covers only the members that are marked as within it. A check on 9 measured activation energies (of β-hydride elimination from alkyls of B, Al and Ga, and of the decay of SiH4, Si2H6 and GeH4) missed its marks, as only 5 gave a saddle in PBE0. With ωB97M-V added for such saddles, 9 of the same cases give one, and ωB97M-V is off by a mean of 10 kJ/mol (6.3%), and most on Si2H6, whose saddle lies under its products. Its changes between like molecules are 83% off, and too few are clear for a verdict. Any complex of the two reactants isn't calculated here. Where a Lewis acid meets a base such as NH3 or H2O, the barrier from their complex can be higher by 100 kJ/mol or more."], "members": [{"member": "HF, which leaves F on the centre and gives H–NC4H8", "ωB97M-V": 5.9, "PBE0-D3(BJ)": 7.4, "r²SCAN-D4": -0.2, "ωB97M(2)": 9.5, "CCSD(T)": 15.8}, {"member": "NH3, which leaves NH2 on the centre and gives H–NC4H8", "ωB97M-V": 131.2, "PBE0-D3(BJ)": 121.3, "r²SCAN-D4": 120.4, "ωB97M(2)": 133.5, "CCSD(T)": 132.2}, {"member": "H2O, which leaves OH on the centre and gives H–NC4H8", "ωB97M-V": 77.1, "PBE0-D3(BJ)": 73.9, "r²SCAN-D4": 68.4, "ωB97M(2)": 79.4, "CCSD(T)": 81.4}], "agreement": {"margin": 4.0, "all methods": {"on_each_member's_sign": {"agree": 2, "disagree": 0, "too_close_to_tell": 1}, "on_each_pair's_order": {"agree": 3, "disagree": 0}}, "PBE0-D3(BJ) against ωB97M-V": {"on_each_member's_sign": {"agree": 3, "disagree": 0}, "on_each_pair's_order": {"agree": 3, "disagree": 0}, "mean_difference": -3.87, "mean_absolute_difference_as_percent_of_the_mean_size": 6.8, "mean_absolute_difference_in_changes_between_members_as_percent_of_their_mean_size": 9.1}, "r²SCAN-D4 against ωB97M-V": {"on_each_member's_sign": {"agree": 2, "disagree": 0, "too_close_to_tell": 1}, "on_each_pair's_order": {"agree": 3, "disagree": 0}, "mean_difference": -8.53, "mean_absolute_difference_as_percent_of_the_mean_size": 12.0, "mean_absolute_difference_in_changes_between_members_as_percent_of_their_mean_size": 3.8}, "ωB97M(2) against ωB97M-V": {"on_each_member's_sign": {"agree": 3, "disagree": 0}, "on_each_pair's_order": {"agree": 3, "disagree": 0}, "mean_difference": 2.73, "mean_absolute_difference_as_percent_of_the_mean_size": 3.8, "mean_absolute_difference_in_changes_between_members_as_percent_of_their_mean_size": 1.0}, "CCSD(T) against ωB97M-V": {"on_each_member's_sign": {"agree": 3, "disagree": 0}, "on_each_pair's_order": {"agree": 3, "disagree": 0}, "mean_difference": 5.07, "mean_absolute_difference_as_percent_of_the_mean_size": 7.1, "mean_absolute_difference_in_changes_between_members_as_percent_of_their_mean_size": 7.1}}}]}